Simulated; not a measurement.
{"material": "amorphous Sn₇₆Mg₁₉Ga₅ oxide", "nominal_atomic_percent": {"Ga": 1.8, "Mg": 6.82, "O": 64.09, "Sn": 27.29}, "how_its_cells_were_made": "The learned potential PET-MAD-S 1.6 cooled 6 melts of about 102 atoms (starting temperature 3300 to 3700 K) at 73 to 240 K/ps, with its pressure corrected to DFT's, to 45% of their starting temperature, and then to 300 K in a few ps. VASP, in r²SCAN+rVV10 without spin, then relaxed each glass's atoms and volume at 0 K. Springs kept the hot anions from pairing. So fast a quench leaves more disorder than a real glass has, and the composition may really crystallise or unmix.", "cell": "Number 2 of 6. One cell's values scatter about the glass's.", "atoms_in_the_cell": {"Ga": 2, "Mg": 7, "O": 66, "Sn": 28}, "structure": {"method": "A learned potential's quench, last relaxed in r²SCAN+rVV10 by our DFT code.", "cubic_cell_side_angstrom": 10.807, "positions_angstrom": {"Ga": [[0.45, 5.31, 5.66], [9.86, 2.49, 9.83]], "Mg": [[9.52, 9.91, 2.36], [7.07, 5.35, 7.19], [10.13, 3.6, 1.9], [5.98, 2.84, 5.19], [9.22, 3.21, 6.89], [3.95, 0.35, 6.28], [9.75, 8.2, 5.03]], "O": [[6.55, 4.97, 0.93], [6.25, 4.31, 3.77], [0.52, 6.13, 7.34], [2.79, 9.83, 7.84], [7.55, 6.8, 3.71], [3.64, 9.92, 4.89], [9.08, 5.52, 2.12], [3.26, 1.1, 2.02], [0.89, 0.62, 6.74], [1.25, 2.28, 4.09], [3.55, 1.78, 7.68], [1.26, 10.44, 3.83], [10.11, 1.12, 2.87], [8.98, 3.86, 8.79], [3.07, 7.23, 7.46], [4.37, 3.97, 5.75], [2.79, 8.32, 10.45], [8.22, 0.28, 1.18], [0.29, 3.7, 6.62], [0.96, 4.99, 10.16], [0.46, 10.58, 9.33], [6.11, 9.51, 3.84], [5.59, 0.08, 1.42], [10.19, 8.27, 3.15], [6.85, 1.26, 4.02], [8.22, 6.06, 10.48], [9.27, 1.39, 6.18], [5.76, 6.3, 6.12], [8.23, 8.82, 9.6], [1.95, 7.43, 2.31], [8.38, 6.76, 7.83], [7.89, 8.56, 1.57], [3.7, 5.58, 0.83], [3.65, 9.22, 2.4], [6.02, 4.86, 8.82], [8.02, 10.3, 7.36], [8.76, 3.19, 3.25], [6.28, 2.71, 7.24], [8.75, 2.99, 0.47], [2.17, 5.06, 5.07], [6.04, 10.51, 9.47], [0.75, 2.46, 9.01], [3.88, 7.21, 4.55], [5.88, 0.23, 6.51], [5.79, 2.63, 1.68], [9.19, 10.14, 4.52], [0.48, 10.26, 1.23], [10.02, 5.92, 4.53], [3.15, 4.61, 7.97], [5.42, 6.79, 2.39], [0.46, 7.94, 9.05], [3.55, 3.1, 10.42], [7.42, 8.43, 5.75], [1.13, 7.83, 5.25], [10.45, 7.56, 0.51], [5.32, 8.38, 0.04], [10.31, 8.98, 6.89], [6.03, 2.31, 9.78], [0.88, 2.55, 0.99], [4.26, 1.65, 4.61], [3.33, 3.79, 2.64], [8.0, 4.28, 5.89], [3.4, 0.25, 10.06], [5.36, 8.33, 7.93], [8.84, 1.19, 8.95], [0.81, 4.87, 2.16]], "Sn": [[1.18, 4.43, 8.3], [2.02, 0.85, 8.57], [8.23, 4.94, 4.06], [2.16, 4.21, 0.79], [7.35, 10.47, 5.21], [4.55, 1.52, 0.43], [1.26, 1.01, 2.24], [7.27, 8.44, 7.78], [0.93, 9.01, 10.67], [3.76, 5.9, 6.19], [9.97, 10.79, 7.69], [4.59, 0.02, 3.29], [4.23, 9.24, 9.25], [5.09, 4.6, 2.2], [6.93, 9.74, 0.33], [7.65, 1.87, 2.24], [3.83, 7.56, 1.28], [10.7, 0.84, 4.83], [6.84, 1.04, 8.19], [9.49, 7.16, 9.5], [7.42, 4.18, 10.11], [4.65, 3.37, 8.45], [2.94, 3.22, 4.54], [7.48, 6.66, 1.58], [0.02, 6.66, 2.36], [5.88, 7.58, 4.51], [1.34, 8.11, 7.22], [2.38, 8.66, 3.95]]}}, "density": {"method": "The volume that VASP's r²SCAN+rVV10 gave after the learned potential's quench.", "known_error": "It was 4% from the measured density (root mean square) in 45 oxide glasses and dense films.", "g_per_cm3": 6.17}, "thermal_conductivity": {"method": "Calculated by the harmonic theory of Allen and Feldman, in r²SCAN+rVV10 without spin, by our plane-wave PAW DFT code. That relaxed the cell's atoms again at its volume, to 0.003 eV/Å, and found its force constants by perturbation theory, at 500 eV and Γ. They were interpolated to 4×4×4 wavevectors, with the long-ranged forces of the Born charges. A mode's diffusivity sums its couplings to the others by the heat flux, and we gave that sum's delta function a Gaussian's standard deviation of 1.1 meV, which is four spacings of the lower half of the modes. The modes have Bose–Einstein statistics, and the structure is frozen at every temperature. Anharmonicity, the long free paths of sound waves, any electrons' heat and a film's interfaces are left out.", "known_error": "It usually reads low, and it failed its check on films. For about 55 bulk oxide glasses at room temperature, it gave a median 0.8 of the measured value, and 0.65 to 1.1 for eight in ten. About a quarter of those were measured as diffusivities, which we multiplied by our own heat capacities. For 19 oxide and nitride films the median was 0.8 too, but that range was 0.5 to 1.6, and it predicted the changes between one laboratory's films no better than assuming none. In–Zn and In–Ga–Zn oxides read 0.45 to 0.75, and no oxide of Hf or Zr could be checked. Other temperatures are nearly unchecked, and the cold values can be much lower still, as Si₃N₄'s was at 100 K.", "cautions": ["Some of these results are doubtful; see the notes after them."], "at_300_k_w_per_m_k": 0.888, "along_x_y_and_z_at_300_k_w_per_m_k": [0.901, 0.94, 0.822], "by_temperature_w_per_m_k": {"100 K": 0.468, "150 K": 0.633, "200 K": 0.749, "250 K": 0.831, "300 K": 0.888, "400 K": 0.957, "500 K": 0.995, "600 K": 1.02}, "notes_on_the_results": {"cautions": ["In this cell, some interpolated modes away from Γ are imaginary, and are left out."]}}, "dielectric_response": {"method": "Perturbation theory in r²SCAN+rVV10 by our DFT code, on a shifted 2×2×2 mesh, with the ions' part from the harmonic modes at Γ. One soft mode can dominate that part in a cell.", "known_error": "These weren't themselves checked against measurements. In 356 oxide cells both constants were a median 2% above those of a method in VASP, whose static constant erred by about 25% against measured oxides. That one was 1.6 to 1.8 times too high for five of nine films with much La or Zr, and only 0.4 to 0.6 of the four highest measured constants, those of Nb₂O₅, SrTa₂O₆, LaLuO₃ and a bismuth borate.", "electronic_dielectric_constant": 4.17, "static_dielectric_constant": 15.3, "mean_born_charges_e": {"Ga": 2.96, "Mg": 2.19, "O": -2.05, "Sn": 4.08}}, "notes_on_the_results": {"remarks": ["1 of the 6 melts showed Bragg peaks at first, and ended amorphous only when cooled again, faster."]}, "run_times": ["r²SCAN+rVV10 relaxation, perturbation theory with a field and Allen–Feldman sums in our DFT code (103 atoms): 877 s on 16 vCPUs (AMD EPYC)."]}